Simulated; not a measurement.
{"formula": "Ba3Cu2RuO9", "space_group": "C2/m", "property": "plasma frequency and Fermi velocity", "method": {"name": "r²SCAN+U (U = 3 eV on Cu)", "program": "The DFT code and BoltzTraP2 26.3.1", "known_error": "In our tests on 28 metals, its plasma frequencies missed the measured ones by 13% in the median and were mostly too high, most of all in the magnets Fe and FeSn, at 1.7 and 2.6 times the measured."}, "notes": ["BoltzTraP2 interpolated the bands from 1079 irreducible k-points. The sums over the Fermi surface are at 300 K, without spin–orbit coupling. The plasma frequency is Drude's, unscreened. All electrons are taken to have one mean free path λ, which isn't calculated. Correlations that make electrons heavier are left out.", "These figures depend on the U, and this method can leave a real Mott insulator metallic.", "These are the figures of the magnetic order that is given, and can change much with that order.", "The remaining notes are on the crystal's structure and ground state.", "r²SCAN+U can choose the wrong magnetic order, or give one to a crystal that really has none."], "caution": "The crystal's structure or ground state is in some doubt; see the notes after the results.", "values": {"plasma_frequency_eV": 0.89, "rms_fermi_velocity_1e5_m_per_s": 1.04, "resistivity_times_mean_free_path_1e-16_ohm_m2": 70.9, "lowest_plasma_frequency_eV": 0.23, "highest_plasma_frequency_eV": 1.38, "resistivity_times_mean_free_path_along_best_axis_1e-16_ohm_m2": 32.9, "resistivity_times_mean_free_path_along_worst_axis_1e-16_ohm_m2": 677}, "structure": {"cell": {"a": 10.067, "b": 5.548, "c": 7.041, "beta": 93.85}, "sites": [["Ba", "2a", 0, 0, 0], ["Ba", "4i", 0.3314, 0, 0.679], ["Cu", "4i", 0.3366, 0, 0.1502], ["Ru", "2c", 0, 0, 0.5], ["O", "2b", 0, 0.5, 0], ["O", "4e", 0.25, 0.25, 0], ["O", "4i", 0.1491, 0, 0.3542], ["O", "8j", 0.0819, 0.2431, 0.6587]], "relaxed_in": "r²SCAN+U (U = 3 eV on Cu)", "starting_structure": "a calculated one from the Alexandria database"}, "ground_state": {"method": "r²SCAN+U", "program": "dft", "energy_above_hull_meV_per_atom": 77, "magnetic_order": "antiferromagnetic"}, "notes_on_the_results": {"notes": ["The plasma frequency is 1.38 eV along b, 0.66 along c and 0.23 normal to the bc plane, with a root mean square of 0.89. On their own k-mesh, these sums have 0.37 states per eV and atom at the Fermi level.", "The resistivity times λ is 32.9 × 10⁻¹⁶ Ω m² along b, 95.2 along c and 677 normal to the bc plane, with a harmonic mean of 70.9.", "The remaining notes are on the crystal's structure and ground state.", "The crystal's relaxation began in space group P-3m1 with 15 atoms in the primitive cell, and didn't keep that symmetry.", "Against the structure on which the magnetic orders were first compared, the lowest one's relaxation strains the crystal by up to 5.1% and shifts atoms by up to 0.12 Å.", "The crystal comes out as a metal with its U, which suits insulators: a U favours moments, and an order of charges or orbitals that would open a gap can be missed.", "The ground state leaves out spin–orbit coupling, which is strong on Ru, and can change or remove the moments, and with them the order and any gap."]}, "run_times": {"this_property": ["r²SCAN+U single point with band energies, 11 runs (30 atoms, 240 k-points, spin-polarised): from 73 s (bands at 60 k-points) to 4.1 min (bands at 320 k-points) on 16 vCPUs (AMD EPYC), summing to 24 min.", "BoltzTraP2, band interpolation and Boltzmann transport, 4 runs (30 atoms, 16 bands): from 3 s (60 irreducible k-points) to 7 s (1,079 irreducible k-points) on 4 vCPUs (AMD EPYC), summing to 17 s.", "Together these used 6.4 vCPU-hours."]}}